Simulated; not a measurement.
{"formula": "SrMgRh4", "space_group": "F-43m", "property": "Bader charges", "method": {"name": "r²SCAN, with Bader's analysis of the density", "program": "our DFT code", "known_error": "In our tests on over 100 crystals, our DFT code's and VASP's mean charges of an element differed by 0.01 e in the median, and by about 0.3 e at most, in perchlorates, where our DFT code's match a calculation with all the electrons."}, "notes": ["A Bader charge is not an oxidation state: in a salt it's usually smaller, and in an alloy it also counts how the atoms share the space.", "Our own script averages the atoms' charges, and gives any maximum of the density on a bond between two like atoms of a non-metal or metalloid to those atoms.", "Electrons between the atoms, as in an electride, count as an atom's unless the density has a maximum there."], "structure": {"cell": {"a": 7.484}, "sites": [["Sr", "4a", 0, 0, 0], ["Mg", "4c", 0.25, 0.25, 0.25], ["Rh", "16e", 0.6244, 0.6244, 0.6244]], "relaxed_in": "r²SCAN", "starting_structure": "a calculated one from the Alexandria database"}, "values": {"mean_charges_e": {"Sr": 1.27, "Mg": 1.59, "Rh": -0.71}, "mean_basin_volumes_Å3": {"Sr": 15.8, "Mg": 6.7, "Rh": 20.6}}, "ground_state": {"method": "r²SCAN", "program": "our DFT code", "energy_above_hull_meV_per_atom": 94, "magnetic_order": "none"}, "run_times": {"this_property": ["Our DFT code, r²SCAN single point with Bader charges (6 atoms, 1,024 k-points): 11 s on 4 vCPUs (Intel Xeon)."]}}